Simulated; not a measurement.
{"material": "WB₂ on c-BN(001)", "family": "contacts to nitride semiconductors", "design": {"semiconductor": "c-BN", "face": "(001)", "contact": "WB2"}, "name": "WB₂ on c-BN(001)", "semiconductor": "c-BN", "semiconductor_face": "(001)", "contact": "WB2", "contact_structure": "relaxed from COD 1510852", "contact_space_group": "P6_3/mmc", "spin": "none, so any magnetic order is left out", "terminating_element": null, "segregated_element": null, "method": "Periodic cells of alternating semiconductor and contact, each with two interfaces and its own orientation of the contact, which takes the strain. The learned potential PET-MAD chose each cell's endings and arrangement. Our DFT code then relaxed all but the semiconductor's middle in r²SCAN (PAW, 480 eV). A barrier joins r²SCAN's Fermi level to the bulk's HSE06 band edges through the electrostatic potential in that middle, with spin–orbit coupling in the valence edge. It and the interface energy are means of the cell's two interfaces. The interface energy is against the bulk semiconductor and the strained contact, whose strain energy is the learned potential's, at the chemical potentials given, which are in the middle of any range that is left free, and against the pure element for any added atoms. That with no reservoir has each cell at the potentials that favour it least, of those that the two crystals allow. A relaxation has settled once its forces are under 0.12 eV/Å and the next step promises under 0.03 eV, or once they are under 0.35 eV/Å and two steps have gained under 0.03 eV.", "check_against_measurements": {"summary": "This method failed its comparison with measurements on such contacts. Against published electron barriers of 13 contacts on GaN and AlN, it was 1.16 eV off (root mean square), though studies of n-type and p-type layers differ by more than that among themselves. Within one study, the difference between two contacts was 1.00 eV off, which is worse than the 0.42 eV of predicting none. AlGaN₂, BN, most compounds and interface energies are unchecked. That comparison came before the search was made to favour stoichiometric faces, and a rerun of most of its cases was still worse than predicting none. The calculated gaps of GaN and AlN are 3.15 and 5.61 eV, against a measured 3.43 (Liu et al., MRS Proceedings) and 6.02 (Physical Review B 82, 075208, 2010). So these values are this method's, and aren't known to be a real contact's.", "properties": {}}, "notes": ["every interface is clean and at 0 K; the search lets the outer 3 to 4 Å of each crystal mix, which for a reactive metal can take up most or all of the contact, as that may be only 11 Å thick", "the search is short and can miss the lowest arrangement, and the barriers have no image lowering or band bending", "the k-mesh is shifted to leave out the zone's centre, so states at a band's very edge aren't sampled; a negative barrier means that the Fermi level lies in the band, and its size is rough", "VASP supplied the band edges' small steps from the k-mesh to the true extrema, and the spin–orbit shift", "in choosing the cells, any more or less N than a stoichiometric face has was priced at whichever end of the semiconductor's range of chemical potentials favours it least"], "electron_barrier_eV": 2.12, "hole_barrier_eV": 3.66, "hse06_band_gap_eV": 5.78, "interface_energy_J_per_m2": 4.64, "interface_energy_with_no_reservoir_J_per_m2": 4.91, "values_are": "means over the cells", "cells_without_a_result": 0, "barrier_standard_error_eV": 0.53, "barrier_standard_error_is": "from the difference between a cell's two interfaces", "chemical_potentials_against_the_elements_eV": {"B": -0.25, "N": -2.39, "W": -0.5}, "cells": [{"contact_face": "(0001)", "contact_strains_percent": [-2.0, -3.0], "area_angstrom2": 52.2, "formula": "B152N78W42", "electron_barrier_eV": 2.28, "hole_barrier_eV": 3.51, "interface_energy_J_per_m2": 4.44, "rough_electron_barriers_at_the_semiconductors_upper_and_lower_faces_from_the_field_in_its_middle_eV": [1.34, 3.21], "k_mesh": [6, 4, 1], "largest_force_eV_per_angstrom": 0.198, "relaxation_settled": true, "thickest_mixed_layer_angstrom": 0.0, "contact_atoms": 122, "contact_atoms_over_3.6_angstrom_from_the_semiconductors": 92, "structure_from_the_learned_potential": {"lattice_angstrom": [[-5.11, 0.0, 0.0], [-2.555, -10.22, 0.0], [2.558, 4.955, 38.535]], "species": ["B", "B", "B", "B", "B", "B", "B", "W", "W", "W", "W", "W", "W", "W", "B", "B", "B", "B", "B", "B", "B", "B", "B", "B", "N", "N", "N", "N", "N", "N", "N", "N", "B", "B", "B", "B", "B", "B", "B", "B", "N", "N", "N", "N", "N", "N", "N", "N", "B", "B", "B", "B", "B", "B", "B", "B", "N", "N", "N", "N", "N", "N", "N", "N", "B", "B", "B", "B", "B", "B", "B", "B", "N", "N", "N", "N", "N", "N", "N", "N", "B", "B", "B", "B", "B", "B", "B", "B", "N", "N", "N", "N", "N", "N", "N", "N", "B", "B", "B", "B", "B", "B", "B", "B", "N", "N", "N", "N", "N", "N", "N", "N", "B", "B", "B", "B", "B", "B", "B", "B", "N", "N", "N", "N", "N", "N", "N", "N", "B", "B", "B", "B", "B", "B", "B", "B", "N", "N", "N", "N", "N", "N", "N", "N", "B", "B", "B", "B", "B", "B", "B", "B", "N", "N", "N", "N", "N", "N", "N", "N", "B", "B", "B", "B", "B", "B", "B", "B", "N", "N", "N", "N", "N", "N", "W", "W", "W", "W", "W", "W", "W", "B", "B", "B", "B", "B", "B", "B", "B", "B", "B", "B", "B", "B", "B", "W", "W", "W", "W", "W", "W", "W", "B", "B", "B", "B", "B", "B", "B", "B", "B", "B", "B", "B", "B", "B", "W", "W", "W", "W", "W", "W", "W", "B", "B", "B", "B", "B", "B", "B", "B", "B", "B", "B", "B", "B", "B", "W", "W", "W", "W", "W", "W", "W", "B", "B", "B", "B", "B", "B", "B", "B", "B", "B", "B", "B", "B", "B", "W", "W", "W", "W", "W", "W", "W", "B", "B", "B", "B", "B", "B", "B"], "cartesian_positions_angstrom": [[-1.701, -3.827, -12.524], [-6.852, -9.687, -12.532], [-4.297, -8.186, -12.532], [-4.269, -5.276, -12.518], [-4.269, -2.377, -12.517], [-1.718, -6.727, -12.51], [-1.718, -0.927, -12.509], [-5.108, -3.826, -10.997], [-5.11, -9.659, -10.998], [-2.556, -8.21, -10.993], [-5.114, -0.947, -10.924], [-5.114, -6.704, -10.925], [-2.578, -2.416, -10.918], [-2.579, -5.237, -10.918], [-6.779, -9.713, -9.471], [-4.226, -8.165, -9.472], [-3.444, -9.707, -9.45], [-5.998, -8.17, -9.45], [-1.239, -1.39, -9.017], [-6.353, -6.263, -9.019], [-3.887, -1.395, -9.01], [-3.884, -6.264, -9.013], [-1.086, -3.833, -8.989], [-4.038, -3.832, -8.985], [-3.863, -0.125, -8.116], [-1.255, -0.124, -8.11], [-3.862, -7.534, -8.118], [-1.273, -5.065, -8.094], [-1.27, -2.593, -8.1], [-6.363, -7.528, -8.114], [-3.85, -5.063, -8.096], [-3.853, -2.598, -8.096], [-5.114, -10.224, -7.254], [-2.558, -7.657, -7.256], [-2.562, -5.08, -7.186], [-5.11, -0.057, -7.189], [-2.561, -2.576, -7.186], [-5.111, -7.604, -7.192], [-5.114, -5.093, -7.15], [-5.116, -2.563, -7.15], [-2.552, -8.948, -6.352], [-5.112, -8.933, -6.355], [-2.557, -1.281, -6.32], [-2.553, -6.376, -6.317], [-2.558, -3.829, -6.287], [-5.114, -1.296, -6.278], [-5.111, -6.366, -6.275], [-5.117, -3.826, -6.277], [-6.384, -8.942, -5.429], [-3.833, -8.942, -5.43], [-1.288, -1.277, -5.397], [-6.395, -6.382, -5.388], [-3.827, -1.282, -5.395], [-3.823, -6.382, -5.395], [-3.835, -3.83, -5.382], [-1.284, -3.828, -5.378], [-3.829, -7.667, -4.52], [-6.386, -7.673, -4.515], [-6.39, -10.212, -4.519], [-3.838, -10.215, -4.52], [-3.831, -5.112, -4.495], [-1.286, -5.108, -4.494], [-1.283, -2.547, -4.491], [-3.829, -2.555, -4.494], [-5.113, -10.218, -3.614], [-5.105, -7.667, -3.609], [-5.115, -5.109, -3.594], [-2.56, -10.218, -3.614], [-2.554, -7.667, -3.609], [-2.556, -5.11, -3.59], [-2.558, -2.554, -3.59], [-5.107, -2.555, -3.594], [-5.11, -8.942, -2.71], [-5.11, -6.387, -2.71], [-5.11, -3.832, -2.71], [-2.555, -8.942, -2.71], [-2.555, -6.387, -2.71], [-2.555, -3.832, -2.71], [-2.555, -1.278, -2.71], [-5.11, -1.278, -2.71], [-1.278, -1.278, -1.807], [-3.832, -8.942, -1.807], [-3.832, -6.387, -1.807], [-3.832, -1.278, -1.807], [-6.387, -8.942, -1.807], [-6.387, -6.387, -1.807], [-1.278, -3.832, -1.807], [-3.832, -3.832, -1.807], [-1.278, 0.0, -0.903], [-3.832, -7.665, -0.903], [-3.832, -5.11, -0.903], [-3.832, 0.0, -0.903], [-6.387, -7.665, -0.903], [-6.387, -5.11, -0.903], [-1.278, -2.555, -0.903], [-3.832, -2.555, -0.903], [-5.11, -2.555, 0.0], [0.0, 0.0, 0.0], [-2.555, -7.665, 0.0], [-2.555, -2.555, 0.0], [-2.555, 0.0, 0.0], [-5.11, -7.665, 0.0], [-5.11, -5.11, 0.0], [-2.555, -5.11, 0.0], [-5.11, -1.278, 0.903], [-2.555, -8.942, 0.903], [-2.555, -6.387, 0.903], [-2.555, -1.278, 0.903], [-5.11, -8.942, 0.903], [-5.11, -6.387, 0.903], [-5.11, -3.832, 0.903], [-2.555, -3.832, 0.903], [-3.832, -3.832, 1.807], [-3.832, -1.278, 1.807], [-6.387, -8.942, 1.807], [-1.278, -3.832, 1.807], [-1.278, -1.278, 1.807], [-3.832, -8.942, 1.807], [-3.832, -6.387, 1.807], [-6.387, -6.387, 1.807], [-3.832, -2.555, 2.71], [-3.832, 0.0, 2.71], [-6.387, -7.665, 2.71], [-1.278, -2.555, 2.71], [-1.278, 0.0, 2.71], [-3.832, -7.665, 2.71], [-3.832, -5.11, 2.71], [-6.387, -5.11, 2.71], [-2.555, -5.106, 3.606], [-2.552, -2.56, 3.604], [-2.558, 0.001, 3.599], [-5.105, -5.116, 3.595], [-5.109, -2.557, 3.589], [0.001, -0.005, 3.596], [-2.556, -7.664, 3.607], [-5.112, -7.66, 3.61], [-2.553, -1.278, 4.498], [-5.1, -3.848, 4.494], [-5.101, -1.283, 4.492], [-5.112, -8.94, 4.513], [-2.556, -8.947, 4.512], [-2.545, -3.843, 4.516], [-2.547, -6.378, 4.539], [-5.102, -6.367, 4.544], [-1.275, -1.286, 5.355], [-3.824, -1.293, 5.366], [-3.844, -8.942, 5.38], [-1.257, -3.842, 5.38], [-6.387, -8.951, 5.382], [-3.825, -3.845, 5.376], [-3.814, -6.362, 5.425], [-6.388, -6.367, 5.424], [-1.243, -2.54, 6.27], [-3.829, -2.571, 6.278], [-3.84, -0.023, 6.313], [-1.291, -0.011, 6.312], [-3.848, -7.66, 6.332], [-6.398, -7.665, 6.336], [-3.817, -5.054, 6.391], [-6.364, -5.053, 6.397], [-5.092, -2.74, 7.039], [-5.124, -0.078, 7.072], [-2.573, -7.644, 7.089], [-5.087, -5.269, 7.17], [-2.522, -2.681, 7.178], [-2.577, -0.074, 7.256], [-5.128, -7.702, 7.27], [-2.52, -4.658, 7.38], [-2.63, -1.471, 8.138], [-5.177, -6.347, 8.17], [-5.18, -9.018, 8.169], [-5.143, -3.37, 8.291], [-5.154, -0.299, 8.441], [-2.596, -7.667, 8.47], [-1.777, -3.29, 9.506], [-1.742, -6.147, 9.607], [-4.248, -1.789, 9.614], [-4.242, -4.764, 9.623], [-1.7, -0.288, 9.676], [-6.787, -9.088, 9.692], [-4.253, -7.643, 9.695], [-5.141, -3.271, 11.131], [-2.57, -4.703, 11.141], [-2.562, -1.808, 11.143], [-5.134, -6.17, 11.175], [-5.11, -0.338, 11.197], [-2.556, -7.622, 11.206], [-5.112, -9.091, 11.223], [-1.718, -3.261, 11.794], [-4.272, -4.714, 11.821], [-1.714, -6.158, 11.831], [-4.268, -1.808, 11.826], [-1.707, -0.343, 11.862], [-6.814, -9.091, 11.876], [-4.264, -7.63, 11.88], [-2.564, -7.625, 13.438], [-5.126, -6.165, 13.421], [-2.57, -4.706, 13.406], [-5.119, -0.34, 13.434], [-5.12, -9.096, 13.451], [-5.13, -3.256, 13.388], [-2.569, -1.804, 13.404], [-4.271, -7.628, 15.064], [-1.719, -6.166, 15.057], [-4.276, -4.708, 15.046], [-1.716, -0.339, 15.06], [-6.825, -9.093, 15.067], [-1.722, -3.253, 15.046], [-4.274, -1.798, 15.049], [-3.415, -9.094, 15.059], [-5.972, -7.628, 15.058], [-3.419, -6.165, 15.051], [-0.864, -1.799, 15.045], [-3.417, -0.34, 15.055], [-5.976, -4.707, 15.044], [-3.421, -3.254, 15.041], [-2.569, -7.63, 16.699], [-5.125, -6.169, 16.696], [-2.571, -4.71, 16.695], [-5.124, -0.334, 16.698], [-5.123, -9.093, 16.699], [-5.126, -3.252, 16.693], [-2.57, -1.794, 16.694], [-4.27, -7.633, 18.271], [-1.715, -6.173, 18.272], [-4.27, -4.713, 18.271], [-1.715, -0.334, 18.271], [-6.825, -9.094, 18.271], [-1.715, -3.254, 18.271], [-4.27, -1.794, 18.271], [-2.57, -7.634, 18.922], [-5.126, -6.174, 18.921], [-2.571, -4.714, 18.92], [-5.125, -0.334, 18.921], [-5.125, -9.094, 18.922], [-5.126, -3.254, 18.919], [-2.571, -1.794, 18.92], [-4.27, -7.633, 20.497], [-1.715, -6.173, 20.497], [-4.271, -4.712, 20.495], [-1.715, -0.333, 20.496], [-6.824, -9.093, 20.497], [-1.716, -3.253, 20.495], [-4.27, -1.793, 20.496], [-2.562, -7.631, 22.141], [-5.119, -6.172, 22.138], [-2.565, -4.712, 22.14], [-5.117, -0.332, 22.141], [-5.116, -9.092, 22.141], [-5.12, -3.251, 22.14], [-2.564, -1.791, 22.138], [-3.416, -9.092, 22.14], [-5.972, -7.633, 22.145], [-3.418, -6.172, 22.141], [-0.863, -1.792, 22.141], [-3.417, -0.331, 22.145], [-5.976, -4.713, 22.142], [-3.42, -3.251, 22.142], [-4.266, -7.63, 23.778], [-1.717, -6.176, 23.786], [-4.278, -4.714, 23.779], [-1.711, -0.332, 23.779], [-6.829, -9.091, 23.784], [-1.722, -3.247, 23.779], [-4.272, -1.786, 23.786], [-2.569, -7.634, 25.376], [-5.129, -6.187, 25.347], [-2.579, -4.717, 25.338], [-5.124, -0.328, 25.376], [-5.126, -9.091, 25.332], [-5.134, -3.246, 25.341], [-2.574, -1.775, 25.347]]}, "structure_relaxed_in_r2scan": {"lattice_angstrom": [[-5.11, 0.0, 0.0], [-2.555, -10.22, 0.0], [2.579, 4.974, 38.6]], "species": ["B", "B", "B", "B", "B", "B", "B", "W", "W", "W", "W", "W", "W", "W", "B", "B", "B", "B", "B", "B", "B", "B", "B", "B", "N", "N", "N", "N", "N", "N", "N", "N", "B", "B", "B", "B", "B", "B", "B", "B", "N", "N", "N", "N", "N", "N", "N", "N", "B", "B", "B", "B", "B", "B", "B", "B", "N", "N", "N", "N", "N", "N", "N", "N", "B", "B", "B", "B", "B", "B", "B", "B", "N", "N", "N", "N", "N", "N", "N", "N", "B", "B", "B", "B", "B", "B", "B", "B", "N", "N", "N", "N", "N", "N", "N", "N", "B", "B", "B", "B", "B", "B", "B", "B", "N", "N", "N", "N", "N", "N", "N", "N", "B", "B", "B", "B", "B", "B", "B", "B", "N", "N", "N", "N", "N", "N", "N", "N", "B", "B", "B", "B", "B", "B", "B", "B", "N", "N", "N", "N", "N", "N", "N", "N", "B", "B", "B", "B", "B", "B", "B", "B", "N", "N", "N", "N", "N", "N", "N", "N", "B", "B", "B", "B", "B", "B", "B", "B", "N", "N", "N", "N", "N", "N", "W", "W", "W", "W", "W", "W", "W", "B", "B", "B", "B", "B", "B", "B", "B", "B", "B", "B", "B", "B", "B", "W", "W", "W", "W", "W", "W", "W", "B", "B", "B", "B", "B", "B", "B", "B", "B", "B", "B", "B", "B", "B", "W", "W", "W", "W", "W", "W", "W", "B", "B", "B", "B", "B", "B", "B", "B", "B", "B", "B", "B", "B", "B", "W", "W", "W", "W", "W", "W", "W", "B", "B", "B", "B", "B", "B", "B", "B", "B", "B", "B", "B", "B", "B", "W", "W", "W", "W", "W", "W", "W", "B", "B", "B", "B", "B", "B", "B"], "cartesian_positions_angstrom": [[-1.713, -3.834, -12.569], [-6.859, -9.681, -12.591], [-4.304, -8.205, -12.592], [-4.276, -5.273, -12.556], [-4.277, -2.393, -12.556], [-1.738, -6.75, -12.561], [-1.738, -0.918, -12.56], [-5.141, -3.834, -11.022], [-5.104, -9.653, -11.052], [-2.551, -8.233, -11.054], [-5.124, -0.939, -11.0], [-5.125, -6.728, -11.001], [-2.602, -2.405, -10.942], [-2.604, -5.26, -10.939], [-6.767, -9.741, -9.492], [-4.212, -8.144, -9.491], [-3.454, -9.748, -9.48], [-6.01, -8.137, -9.482], [-1.474, -1.397, -9.043], [-6.585, -6.267, -9.044], [-3.632, -1.404, -9.029], [-3.633, -6.259, -9.027], [-1.105, -3.834, -8.998], [-4.007, -3.831, -9.004], [-3.838, -0.118, -8.135], [-1.276, -0.115, -8.127], [-3.838, -7.546, -8.136], [-1.272, -5.067, -8.104], [-1.27, -2.601, -8.106], [-6.387, -7.549, -8.13], [-3.838, -5.061, -8.1], [-3.836, -2.601, -8.099], [-5.111, -10.196, -7.276], [-2.556, -7.686, -7.278], [-2.555, -5.077, -7.199], [-5.111, -0.08, -7.237], [-2.552, -2.592, -7.199], [-5.112, -7.582, -7.238], [-5.11, -5.102, -7.196], [-5.11, -2.565, -7.195], [-2.556, -8.964, -6.366], [-5.112, -8.916, -6.365], [-2.555, -1.28, -6.326], [-2.558, -6.387, -6.322], [-2.554, -3.835, -6.275], [-5.112, -1.301, -6.296], [-5.109, -6.364, -6.294], [-5.111, -3.834, -6.287], [-6.389, -8.943, -5.455], [-3.833, -8.945, -5.456], [-1.285, -1.28, -5.416], [-6.395, -6.387, -5.419], [-3.826, -1.278, -5.42], [-3.827, -6.387, -5.414], [-3.835, -3.83, -5.393], [-1.276, -3.833, -5.392], [-3.83, -7.675, -4.524], [-6.39, -7.671, -4.524], [-6.385, -10.214, -4.524], [-3.834, -10.214, -4.522], [-3.832, -5.112, -4.502], [-1.282, -5.116, -4.502], [-1.28, -2.552, -4.5], [-3.83, -2.548, -4.501], [-5.11, -10.216, -3.623], [-5.11, -7.669, -3.625], [-5.112, -5.113, -3.612], [-2.554, -10.216, -3.624], [-2.554, -7.669, -3.623], [-2.557, -5.111, -3.61], [-2.555, -2.554, -3.61], [-5.11, -2.552, -3.612], [-5.11, -8.942, -2.71], [-5.11, -6.387, -2.71], [-5.11, -3.832, -2.71], [-2.555, -8.942, -2.71], [-2.555, -6.387, -2.71], [-2.555, -3.832, -2.71], [-2.555, -1.278, -2.71], [-5.11, -1.278, -2.71], [-1.278, -1.278, -1.807], [-3.832, -8.942, -1.807], [-3.832, -6.387, -1.807], [-3.832, -1.278, -1.807], [-6.387, -8.942, -1.807], [-6.387, -6.387, -1.807], [-1.278, -3.832, -1.807], [-3.832, -3.832, -1.807], [-1.278, 0.0, -0.903], [-3.832, -7.665, -0.903], [-3.832, -5.11, -0.903], [-3.832, 0.0, -0.903], [-6.387, -7.665, -0.903], [-6.387, -5.11, -0.903], [-1.278, -2.555, -0.903], [-3.832, -2.555, -0.903], [-5.11, -2.555, 0.0], [0.0, 0.0, 0.0], [-2.555, -7.665, 0.0], [-2.555, -2.555, 0.0], [-2.555, 0.0, 0.0], [-5.11, -7.665, 0.0], [-5.11, -5.11, 0.0], [-2.555, -5.11, 0.0], [-5.11, -1.278, 0.903], [-2.555, -8.942, 0.903], [-2.555, -6.387, 0.903], [-2.555, -1.278, 0.903], [-5.11, -8.942, 0.903], [-5.11, -6.387, 0.903], [-5.11, -3.832, 0.903], [-2.555, -3.832, 0.903], [-3.832, -3.832, 1.807], [-3.832, -1.278, 1.807], [-6.387, -8.942, 1.807], [-1.278, -3.832, 1.807], [-1.278, -1.278, 1.807], [-3.832, -8.942, 1.807], [-3.832, -6.387, 1.807], [-6.387, -6.387, 1.807], [-3.832, -2.555, 2.71], [-3.832, 0.0, 2.71], [-6.387, -7.665, 2.71], [-1.278, -2.555, 2.71], [-1.278, 0.0, 2.71], [-3.832, -7.665, 2.71], [-3.832, -5.11, 2.71], [-6.387, -5.11, 2.71], [-2.553, -5.107, 3.609], [-2.554, -2.558, 3.603], [-2.558, -0.004, 3.602], [-5.109, -5.11, 3.606], [-5.108, -2.556, 3.598], [-0.001, 0.001, 3.601], [-2.556, -7.664, 3.613], [-5.112, -7.659, 3.616], [-2.556, -1.28, 4.504], [-5.102, -3.842, 4.494], [-5.11, -1.276, 4.494], [-5.119, -8.943, 4.514], [-2.562, -8.943, 4.518], [-2.546, -3.84, 4.512], [-2.555, -6.377, 4.535], [-5.108, -6.37, 4.544], [-1.278, -1.282, 5.386], [-3.834, -1.292, 5.389], [-3.852, -8.95, 5.406], [-1.254, -3.836, 5.397], [-6.392, -8.951, 5.408], [-3.83, -3.848, 5.398], [-3.817, -6.37, 5.445], [-6.4, -6.365, 5.445], [-1.251, -2.542, 6.274], [-3.831, -2.571, 6.279], [-3.846, -0.022, 6.315], [-1.302, -0.013, 6.314], [-3.852, -7.671, 6.33], [-6.402, -7.668, 6.333], [-3.81, -5.064, 6.389], [-6.369, -5.048, 6.388], [-5.095, -2.711, 7.074], [-5.131, -0.078, 7.094], [-2.575, -7.65, 7.112], [-5.089, -5.278, 7.156], [-2.531, -2.692, 7.19], [-2.588, -0.079, 7.288], [-5.138, -7.711, 7.295], [-2.506, -4.666, 7.408], [-2.618, -1.463, 8.139], [-5.172, -6.338, 8.166], [-5.174, -9.009, 8.178], [-5.138, -3.298, 8.346], [-5.153, -0.292, 8.459], [-2.6, -7.67, 8.489], [-1.721, -3.253, 9.597], [-1.722, -6.157, 9.613], [-4.216, -1.761, 9.634], [-4.246, -4.734, 9.662], [-1.676, -0.294, 9.704], [-6.777, -9.077, 9.694], [-4.238, -7.622, 9.708], [-5.116, -3.243, 11.166], [-2.562, -4.694, 11.146], [-2.536, -1.786, 11.173], [-5.116, -6.145, 11.188], [-5.095, -0.328, 11.206], [-2.548, -7.614, 11.21], [-5.086, -9.075, 11.227], [-1.701, -3.25, 11.797], [-4.254, -4.692, 11.814], [-1.702, -6.142, 11.827], [-4.247, -1.789, 11.836], [-1.689, -0.328, 11.858], [-6.795, -9.077, 11.875], [-4.25, -7.614, 11.872], [-2.549, -7.608, 13.438], [-5.114, -6.154, 13.441], [-2.55, -4.7, 13.439], [-5.103, -0.321, 13.455], [-5.107, -9.083, 13.476], [-5.11, -3.237, 13.409], [-2.553, -1.787, 13.432], [-4.258, -7.616, 15.079], [-1.705, -6.156, 15.08], [-4.263, -4.699, 15.064], [-1.702, -0.323, 15.076], [-6.813, -9.078, 15.075], [-1.705, -3.24, 15.066], [-4.259, -1.783, 15.07], [-3.402, -9.078, 15.07], [-5.958, -7.615, 15.068], [-3.406, -6.152, 15.06], [-0.849, -1.784, 15.065], [-3.402, -0.323, 15.066], [-5.965, -4.698, 15.066], [-3.409, -3.24, 15.056], [-2.555, -7.618, 16.714], [-5.114, -6.163, 16.716], [-2.559, -4.699, 16.712], [-5.11, -0.318, 16.718], [-5.114, -9.082, 16.719], [-5.11, -3.24, 16.705], [-2.558, -1.777, 16.712], [-4.252, -7.617, 18.304], [-1.696, -6.156, 18.304], [-4.251, -4.699, 18.304], [-1.696, -0.317, 18.302], [-6.806, -9.076, 18.302], [-1.698, -3.237, 18.304], [-4.252, -1.777, 18.303], [-2.558, -7.618, 18.929], [-5.111, -6.161, 18.931], [-2.556, -4.699, 18.928], [-5.111, -0.319, 18.931], [-5.112, -9.08, 18.93], [-5.111, -3.239, 18.931], [-2.555, -1.779, 18.929], [-4.255, -7.62, 20.511], [-1.7, -6.164, 20.512], [-4.248, -4.698, 20.516], [-1.699, -0.316, 20.512], [-6.807, -9.078, 20.517], [-1.689, -3.239, 20.513], [-4.255, -1.774, 20.51], [-2.55, -7.621, 22.152], [-5.105, -6.161, 22.142], [-2.547, -4.701, 22.155], [-5.105, -0.316, 22.15], [-5.106, -9.079, 22.162], [-5.103, -3.236, 22.16], [-2.55, -1.776, 22.143], [-3.401, -9.079, 22.165], [-5.958, -7.619, 22.167], [-3.405, -6.161, 22.166], [-0.851, -1.777, 22.163], [-3.404, -0.318, 22.167], [-5.96, -4.7, 22.166], [-3.406, -3.238, 22.161], [-4.255, -7.621, 23.791], [-1.698, -6.174, 23.795], [-4.261, -4.71, 23.799], [-1.7, -0.319, 23.793], [-6.819, -9.08, 23.82], [-1.708, -3.229, 23.798], [-4.255, -1.763, 23.794], [-2.559, -7.62, 25.426], [-5.118, -6.179, 25.382], [-2.558, -4.704, 25.377], [-5.114, -0.319, 25.425], [-5.119, -9.079, 25.386], [-5.114, -3.234, 25.377], [-2.564, -1.759, 25.382]]}}, {"contact_face": "(0001)", "contact_strains_percent": [1.8, -2.0], "area_angstrom2": 39.2, "formula": "B119N62W30", "electron_barrier_eV": 1.96, "hole_barrier_eV": 3.82, "interface_energy_J_per_m2": 4.84, "rough_electron_barriers_at_the_semiconductors_upper_and_lower_faces_from_the_field_in_its_middle_eV": [1.45, 2.47], "k_mesh": [6, 4, 1], "largest_force_eV_per_angstrom": 0.304, "relaxation_settled": true, "thickest_mixed_layer_angstrom": 0.0, "contact_atoms": 89, "contact_atoms_over_3.6_angstrom_from_the_semiconductors": 66, "structure_from_the_learned_potential": {"lattice_angstrom": [[-5.11, 0.0, 0.0], [-2.555, -7.665, 0.0], [-1.419, -3.719, 39.997]], "species": ["B", "B", "B", "B", "B", "W", "W", "W", "W", "W", "B", "B", "B", "B", "B", "B", "B", "B", "B", "N", "N", "N", "N", "B", "B", "B", "B", "B", "B", "N", "N", "N", "N", "N", "N", "B", "B", "B", "B", "B", "B", "N", "N", "N", "N", "N", "N", "B", "B", "B", "B", "B", "B", "N", "N", "N", "N", "N", "N", "B", "B", "B", "B", "B", "B", "N", "N", "N", "N", "N", "N", "B", "B", "B", "B", "B", "B", "N", "N", "N", "N", "N", "N", "B", "B", "B", "B", "B", "B", "N", "N", "N", "N", "N", "N", "B", "B", "B", "B", "B", "B", "N", "N", "N", "N", "N", "N", "B", "B", "B", "B", "B", "B", "N", "N", "N", "N", "N", "N", "B", "B", "B", "B", "B", "B", "N", "N", "N", "N", "N", "N", "B", "B", "B", "B", "B", "B", "N", "N", "N", "N", "W", "W", "W", "W", "W", "B", "B", "B", "B", "B", "B", "B", "B", "B", "B", "W", "W", "W", "W", "W", "B", "B", "B", "B", "B", "B", "B", "B", "B", "B", "W", "W", "W", "W", "W", "B", "B", "B", "B", "B", "B", "B", "B", "B", "B", "W", "W", "W", "W", "W", "B", "B", "B", "B", "B", "B", "B", "B", "B", "B", "W", "W", "W", "W", "W", "B", "B", "B", "B", "B"], "cartesian_positions_angstrom": [[-4.181, -2.98, -12.466], [-1.631, -4.533, -12.465], [-4.189, -6.079, -12.429], [-6.704, -7.586, -12.417], [-1.604, -1.45, -12.419], [-2.453, -2.966, -10.924], [-5.008, -4.528, -10.911], [-2.467, -6.082, -10.88], [-4.97, -1.42, -10.858], [-5.024, -7.628, -10.701], [-1.592, -4.542, -9.441], [-4.103, -2.898, -9.426], [-5.89, -2.987, -9.428], [-3.363, -4.504, -9.405], [-5.898, -6.06, -9.351], [-1.485, -1.441, -9.281], [-4.045, -6.124, -9.245], [-0.476, -0.009, -9.039], [-3.825, -0.667, -8.453], [-6.346, -5.232, -8.098], [-1.253, -2.402, -8.067], [-3.782, -5.162, -8.061], [-3.858, -2.263, -8.047], [-2.564, -2.533, -7.223], [-5.089, -5.067, -7.226], [-4.992, -0.029, -7.199], [-2.522, -5.187, -7.202], [-5.11, -2.463, -7.162], [-2.884, -0.045, -7.062], [-5.112, -6.407, -6.35], [-2.544, -3.841, -6.358], [-5.109, -3.806, -6.33], [-2.548, -6.421, -6.318], [-2.548, -1.273, -6.282], [-5.137, -1.251, -6.257], [-1.281, -3.82, -5.423], [-3.822, -3.829, -5.433], [-3.84, -6.414, -5.413], [-6.397, -6.393, -5.384], [-1.294, -1.252, -5.365], [-3.849, -1.277, -5.353], [-3.829, -5.115, -4.535], [-6.39, -5.109, -4.517], [-1.28, -2.553, -4.509], [-3.834, -2.563, -4.507], [-3.847, -7.654, -4.493], [-6.389, -7.661, -4.491], [-5.104, -5.109, -3.613], [-5.115, -2.561, -3.603], [-2.561, -5.109, -3.606], [-2.554, -2.558, -3.603], [-2.559, 0.003, -3.593], [-0.011, 0.004, -3.598], [-5.11, -3.832, -2.71], [-5.11, -1.278, -2.71], [-2.555, -3.832, -2.71], [-2.555, -1.278, -2.71], [-5.11, -6.387, -2.71], [-2.555, -6.387, -2.71], [-3.832, -6.387, -1.807], [-3.832, -3.832, -1.807], [-6.387, -6.387, -1.807], [-1.278, -3.832, -1.807], [-1.278, -1.278, -1.807], [-3.832, -1.278, -1.807], [-3.832, -5.11, -0.903], [-3.832, -2.555, -0.903], [-6.387, -5.11, -0.903], [-1.278, -2.555, -0.903], [-1.278, 0.0, -0.903], [-3.832, 0.0, -0.903], [0.0, 0.0, 0.0], [-2.555, -5.11, 0.0], [-2.555, 0.0, 0.0], [-5.11, -5.11, 0.0], [-5.11, -2.555, 0.0], [-2.555, -2.555, 0.0], [-2.555, -6.387, 0.903], [-2.555, -3.832, 0.903], [-5.11, -6.387, 0.903], [-5.11, -3.832, 0.903], [-5.11, -1.278, 0.903], [-2.555, -1.278, 0.903], [-3.832, -1.278, 1.807], [-6.387, -6.387, 1.807], [-1.278, -1.278, 1.807], [-3.832, -6.387, 1.807], [-3.832, -3.832, 1.807], [-1.278, -3.832, 1.807], [-3.832, 0.0, 2.71], [-6.387, -5.11, 2.71], [-1.278, 0.0, 2.71], [-3.832, -5.11, 2.71], [-3.832, -2.555, 2.71], [-1.278, -2.555, 2.71], [-2.553, -2.556, 3.607], [-2.554, 0.003, 3.603], [-5.11, -2.552, 3.608], [0.001, 0.007, 3.601], [-2.553, -5.117, 3.602], [-5.109, -5.107, 3.607], [-2.558, -6.385, 4.516], [-2.557, -1.273, 4.512], [-5.108, -1.268, 4.514], [-5.111, -6.383, 4.517], [-2.555, -3.846, 4.515], [-5.109, -3.835, 4.523], [-3.83, -1.28, 5.402], [-3.83, -6.387, 5.408], [-6.392, -6.386, 5.407], [-1.278, -1.278, 5.402], [-3.828, -3.834, 5.407], [-1.28, -3.84, 5.412], [-6.383, -7.656, 6.306], [-3.831, -2.561, 6.312], [-1.277, -2.559, 6.317], [-3.824, -7.657, 6.324], [-3.834, -5.119, 6.339], [-6.391, -5.127, 6.352], [-5.109, -2.553, 7.173], [-5.111, -7.641, 7.186], [-7.647, -7.663, 7.193], [-2.555, -2.54, 7.179], [-5.1, -5.124, 7.223], [-2.571, -5.127, 7.228], [-5.09, -1.3, 8.082], [-2.558, -1.257, 8.088], [-5.131, -3.829, 8.116], [-2.574, -3.821, 8.12], [-5.103, -6.422, 8.201], [-2.548, -6.445, 8.211], [-3.829, -1.098, 8.853], [-3.857, -3.804, 8.877], [-6.379, -6.185, 8.976], [-1.256, -1.176, 9.001], [-1.307, -3.75, 9.046], [-3.822, -6.799, 9.208], [-1.363, -2.404, 9.941], [-6.476, -5.088, 9.964], [-3.89, -0.481, 10.109], [-3.891, -3.648, 10.252], [-0.534, -0.552, 11.292], [-3.063, -5.218, 11.372], [-5.554, -6.68, 11.387], [-3.017, -2.112, 11.389], [-5.575, -3.68, 11.444], [-3.863, -6.729, 12.883], [-3.884, -0.568, 12.89], [-1.31, -2.098, 12.898], [-6.432, -5.196, 12.919], [-3.86, -3.657, 12.93], [-0.482, -0.574, 13.549], [-5.591, -6.719, 13.57], [-3.03, -5.199, 13.574], [-3.032, -2.108, 13.578], [-5.587, -3.642, 13.609], [-6.427, -5.186, 15.158], [-3.867, -3.65, 15.162], [-1.316, -2.104, 15.149], [-3.875, -0.579, 15.14], [-3.87, -6.72, 15.15], [-3.011, -5.181, 16.746], [-5.566, -3.645, 16.745], [-3.011, -2.112, 16.742], [-0.457, -0.58, 16.743], [-5.567, -6.714, 16.742], [-7.278, -6.715, 16.738], [-4.721, -5.181, 16.74], [-2.165, -3.646, 16.74], [-4.721, -2.113, 16.737], [-2.169, -0.58, 16.736], [-6.425, -5.18, 18.344], [-3.87, -3.647, 18.345], [-1.316, -2.113, 18.343], [-3.871, -0.581, 18.342], [-3.871, -6.713, 18.343], [-3.035, -5.18, 19.913], [-5.59, -3.648, 19.913], [-3.036, -2.115, 19.913], [-0.481, -0.581, 19.912], [-5.591, -6.713, 19.912], [-6.426, -5.182, 20.566], [-3.871, -3.649, 20.566], [-1.316, -2.116, 20.565], [-3.872, -0.583, 20.565], [-3.872, -6.715, 20.566], [-3.036, -5.18, 22.137], [-5.59, -3.648, 22.138], [-3.036, -2.116, 22.137], [-0.482, -0.582, 22.135], [-5.592, -6.713, 22.135], [-7.296, -6.711, 23.736], [-4.737, -5.178, 23.74], [-2.181, -3.647, 23.741], [-4.738, -2.116, 23.739], [-2.187, -0.582, 23.736], [-6.449, -5.177, 23.74], [-3.893, -3.646, 23.74], [-1.34, -2.115, 23.74], [-3.895, -0.582, 23.735], [-3.895, -6.71, 23.736], [-3.034, -5.167, 25.348], [-5.583, -3.646, 25.349], [-3.04, -2.125, 25.348], [-0.486, -0.583, 25.326], [-5.595, -6.707, 25.328], [-6.424, -5.167, 26.912], [-3.87, -3.652, 26.952], [-1.319, -2.125, 26.906], [-3.88, -0.588, 26.884], [-3.876, -6.7, 26.882]]}, "structure_relaxed_in_r2scan": {"lattice_angstrom": [[-5.11, 0.0, 0.0], [-2.555, -7.665, 0.0], [-1.42, -3.718, 39.997]], "species": ["B", "B", "B", "B", "B", "W", "W", "W", "W", "W", "B", "B", "B", "B", "B", "B", "B", "B", "B", "N", "N", "N", "N", "B", "B", "B", "B", "B", "B", "N", "N", "N", "N", "N", "N", "B", "B", "B", "B", "B", "B", "N", "N", "N", "N", "N", "N", "B", "B", "B", "B", "B", "B", "N", "N", "N", "N", "N", "N", "B", "B", "B", "B", "B", "B", "N", "N", "N", "N", "N", "N", "B", "B", "B", "B", "B", "B", "N", "N", "N", "N", "N", "N", "B", "B", "B", "B", "B", "B", "N", "N", "N", "N", "N", "N", "B", "B", "B", "B", "B", "B", "N", "N", "N", "N", "N", "N", "B", "B", "B", "B", "B", "B", "N", "N", "N", "N", "N", "N", "B", "B", "B", "B", "B", "B", "N", "N", "N", "N", "N", "N", "B", "B", "B", "B", "B", "B", "N", "N", "N", "N", "W", "W", "W", "W", "W", "B", "B", "B", "B", "B", "B", "B", "B", "B", "B", "W", "W", "W", "W", "W", "B", "B", "B", "B", "B", "B", "B", "B", "B", "B", "W", "W", "W", "W", "W", "B", "B", "B", "B", "B", "B", "B", "B", "B", "B", "W", "W", "W", "W", "W", "B", "B", "B", "B", "B", "B", "B", "B", "B", "B", "W", "W", "W", "W", "W", "B", "B", "B", "B", "B"], "cartesian_positions_angstrom": [[-4.155, -2.978, -12.468], [-1.608, -4.537, -12.463], [-4.161, -6.069, -12.44], [-6.682, -7.595, -12.414], [-1.586, -1.466, -12.42], [-2.436, -2.962, -10.927], [-4.993, -4.544, -10.918], [-2.432, -6.099, -10.883], [-4.951, -1.437, -10.871], [-5.025, -7.672, -10.61], [-1.583, -4.542, -9.438], [-4.088, -2.902, -9.439], [-5.872, -3.001, -9.442], [-3.346, -4.498, -9.416], [-5.89, -6.057, -9.346], [-1.461, -1.451, -9.259], [-4.016, -6.122, -9.247], [-0.443, -0.01, -9.044], [-3.823, -0.687, -8.546], [-6.337, -5.223, -8.09], [-1.253, -2.418, -8.072], [-3.772, -5.161, -8.066], [-3.853, -2.267, -8.068], [-2.561, -2.544, -7.255], [-5.078, -5.063, -7.249], [-4.973, -0.016, -7.241], [-2.517, -5.19, -7.219], [-5.108, -2.448, -7.189], [-2.892, -0.051, -7.124], [-5.116, -6.416, -6.364], [-2.548, -3.843, -6.349], [-5.096, -3.799, -6.341], [-2.537, -6.42, -6.317], [-2.559, -1.274, -6.298], [-5.126, -1.24, -6.271], [-1.272, -3.814, -5.441], [-3.826, -3.837, -5.438], [-3.838, -6.422, -5.442], [-6.387, -6.392, -5.406], [-1.288, -1.247, -5.403], [-3.848, -1.284, -5.376], [-3.83, -5.122, -4.535], [-6.387, -5.105, -4.526], [-1.279, -2.544, -4.515], [-3.833, -2.567, -4.508], [-3.842, -7.657, -4.499], [-6.382, -7.664, -4.497], [-5.108, -5.11, -3.625], [-5.113, -2.56, -3.614], [-2.556, -5.112, -3.621], [-2.554, -2.557, -3.617], [-2.557, 0.004, -3.603], [-0.001, 0.005, -3.609], [-5.11, -3.832, -2.71], [-5.11, -1.278, -2.71], [-2.555, -3.832, -2.71], [-2.555, -1.278, -2.71], [-5.11, -6.387, -2.71], [-2.555, -6.387, -2.71], [-3.832, -6.387, -1.807], [-3.832, -3.832, -1.807], [-6.387, -6.387, -1.807], [-1.278, -3.832, -1.807], [-1.278, -1.278, -1.807], [-3.832, -1.278, -1.807], [-3.832, -5.11, -0.903], [-3.832, -2.555, -0.903], [-6.387, -5.11, -0.903], [-1.278, -2.555, -0.903], [-1.278, 0.0, -0.903], [-3.832, 0.0, -0.903], [0.0, 0.0, 0.0], [-2.555, -5.11, 0.0], [-2.555, 0.0, 0.0], [-5.11, -5.11, 0.0], [-5.11, -2.555, 0.0], [-2.555, -2.555, 0.0], [-2.555, -6.387, 0.903], [-2.555, -3.832, 0.903], [-5.11, -6.387, 0.903], [-5.11, -3.832, 0.903], [-5.11, -1.278, 0.903], [-2.555, -1.278, 0.903], [-3.832, -1.278, 1.807], [-6.387, -6.387, 1.807], [-1.278, -1.278, 1.807], [-3.832, -6.387, 1.807], [-3.832, -3.832, 1.807], [-1.278, -3.832, 1.807], [-3.832, 0.0, 2.71], [-6.387, -5.11, 2.71], [-1.278, 0.0, 2.71], [-3.832, -5.11, 2.71], [-3.832, -2.555, 2.71], [-1.278, -2.555, 2.71], [-2.554, -2.558, 3.608], [-2.556, 0.002, 3.608], [-5.112, -2.553, 3.61], [-0.0, 0.0, 3.608], [-2.556, -5.116, 3.608], [-5.11, -5.106, 3.607], [-2.555, -6.387, 4.52], [-2.553, -1.276, 4.51], [-5.109, -1.275, 4.518], [-5.106, -6.38, 4.512], [-2.552, -3.842, 4.519], [-5.11, -3.834, 4.522], [-3.829, -1.273, 5.407], [-3.833, -6.382, 5.417], [-6.384, -6.385, 5.41], [-1.279, -1.278, 5.41], [-3.831, -3.836, 5.414], [-1.278, -3.844, 5.422], [-6.384, -7.65, 6.304], [-3.834, -2.558, 6.307], [-1.275, -2.559, 6.314], [-3.823, -7.656, 6.315], [-3.831, -5.115, 6.341], [-6.387, -5.129, 6.348], [-5.109, -2.552, 7.198], [-5.11, -7.645, 7.203], [-7.648, -7.658, 7.208], [-2.557, -2.54, 7.198], [-5.098, -5.124, 7.247], [-2.568, -5.124, 7.251], [-5.089, -1.292, 8.084], [-2.555, -1.254, 8.089], [-5.129, -3.826, 8.117], [-2.57, -3.814, 8.123], [-5.101, -6.424, 8.188], [-2.543, -6.441, 8.194], [-3.823, -1.109, 8.885], [-3.855, -3.819, 8.904], [-6.378, -6.181, 8.962], [-1.259, -1.16, 9.004], [-1.311, -3.745, 9.078], [-3.802, -6.759, 9.211], [-1.353, -2.404, 9.926], [-6.461, -5.095, 9.951], [-3.877, -0.513, 10.144], [-3.887, -3.611, 10.263], [-0.476, -0.558, 11.363], [-3.036, -5.186, 11.365], [-5.548, -6.683, 11.416], [-2.978, -2.116, 11.398], [-5.545, -3.673, 11.454], [-3.848, -6.714, 12.884], [-3.853, -0.568, 12.915], [-1.269, -2.104, 12.904], [-6.408, -5.2, 12.918], [-3.836, -3.642, 12.931], [-0.453, -0.565, 13.549], [-5.564, -6.717, 13.56], [-3.009, -5.193, 13.566], [-3.0, -2.105, 13.586], [-5.556, -3.638, 13.602], [-6.402, -5.184, 15.166], [-3.833, -3.655, 15.16], [-1.285, -2.103, 15.167], [-3.839, -0.584, 15.149], [-3.833, -6.71, 15.167], [-2.981, -5.178, 16.76], [-5.534, -3.647, 16.751], [-2.98, -2.112, 16.752], [-0.425, -0.579, 16.751], [-5.536, -6.71, 16.75], [-7.25, -6.711, 16.75], [-4.692, -5.182, 16.743], [-2.133, -3.646, 16.741], [-4.69, -2.113, 16.747], [-2.138, -0.579, 16.744], [-6.396, -5.177, 18.363], [-3.839, -3.644, 18.361], [-1.288, -2.116, 18.364], [-3.841, -0.58, 18.359], [-3.843, -6.71, 18.359], [-3.01, -5.178, 19.932], [-5.567, -3.645, 19.929], [-3.012, -2.115, 19.932], [-0.459, -0.579, 19.928], [-5.567, -6.71, 19.93], [-6.4, -5.176, 20.578], [-3.847, -3.648, 20.578], [-1.289, -2.111, 20.576], [-3.845, -0.576, 20.579], [-3.847, -6.709, 20.576], [-3.016, -5.172, 22.141], [-5.569, -3.644, 22.142], [-3.016, -2.116, 22.148], [-0.454, -0.578, 22.142], [-5.569, -6.71, 22.142], [-7.274, -6.711, 23.752], [-4.716, -5.175, 23.75], [-2.162, -3.647, 23.756], [-4.719, -2.111, 23.751], [-2.165, -0.582, 23.752], [-6.428, -5.175, 23.75], [-3.874, -3.644, 23.746], [-1.321, -2.116, 23.752], [-3.87, -0.582, 23.753], [-3.869, -6.709, 23.746], [-3.019, -5.16, 25.348], [-5.554, -3.647, 25.348], [-3.019, -2.137, 25.365], [-0.458, -0.589, 25.324], [-5.565, -6.707, 25.326], [-6.398, -5.171, 26.922], [-3.844, -3.658, 27.0], [-1.294, -2.128, 26.916], [-3.857, -0.595, 26.896], [-3.852, -6.702, 26.901]]}}], "notes_on_the_results": {"notes": ["the search could add or remove atoms at the chemical potentials given, as if from a reservoir, and the interface energy includes what that gained; had the two crystals been their only source, with pure elements left over, the same cells would give 4.91 J/m², or less if those elements reacted in turn"]}, "run_times": ["structure search with the learned potential PET-MAD, 3 runs (211 to 272 atoms): 1,205 to 1,591 s each on 16 vCPUs (AMD EPYC, Intel Xeon).", "r²SCAN relaxation in our DFT code, 2 runs (211 to 272 atoms): 308 to 1,456 s each on 16 vCPUs (AMD EPYC).", "r²SCAN single point in our DFT code (272 atoms): 1,535 s on 16 vCPUs (AMD EPYC).", "r²SCAN single point in our DFT code (211 atoms): 162 s on 16 vCPUs (AMD EPYC)."]}